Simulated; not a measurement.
{"formula": "AcCoN3", "space_group": "C2/m", "property": "spin–orbit splittings at the band edges", "method": {"name": "r²SCAN with spin–orbit coupling", "program": "dft", "known_error": "In our tests on 11 semiconductors with no atom heavier than tellurium, r²SCAN's split-off energies were typically 5% under the measured ones (in Carrier and Wei, arXiv:cond-mat/0403409), while its gaps are usually too narrow, and its spin splittings have had only one test against measurement (Sakano et al., arXiv:1205.3005)."}, "notes": ["The bands, and so the gap, were made self-consistent with spin–orbit coupling, with no atom moved.", "The crystal has an inversion, which with time reversal keeps every level twofold, so no band's spins are split.", "Coordinates of k are in the reciprocal axes of the conventional cell."], "values": {"r²SCAN_gap_without_the_coupling_eV": 0.7, "r²SCAN_gap_with_the_coupling_eV": 0.69, "valence_top_at": "near k = (1, 0.23, −0.5)", "conduction_bottom_at": "near k = (0, 0.54, 0)", "valence_spin_splitting_meV": 0, "valence_spin_splitting_coefficient_α_eV_Å": 0, "conduction_spin_splitting_meV": 0, "conduction_spin_splitting_coefficient_α_eV_Å": 0}, "structure": {"cell": {"a": 10.821, "b": 4.227, "c": 7.481, "beta": 101.05}, "sites": [["Co", "4i", 0.0384, 0, 0.1518], ["Ac", "4i", 0.3338, 0, 0.2091], ["N", "4i", 0.1016, 0, 0.3716], ["N", "4i", 0.1323, 0, 0.9711], ["N", "4i", 0.1505, 0, 0.5265]], "relaxed_in": "r²SCAN", "starting_structure": "a calculated one, made by putting other elements into a structure from the Materials Project or the Crystallography Open Database and relaxing it with the learned potential PET-OMat"}, "ground_state": {"method": "r²SCAN", "program": "dft", "energy_above_hull_meV_per_atom": 0, "magnetic_order": "none"}, "notes_on_the_results": {"notes": ["Without the coupling, neither edge is a threefold level that lies clear of the other bands, so no split-off energy is given.", "The remaining notes are on the crystal's structure and ground state.", "At its size, the gap in r²SCAN is typically 20 to 40% too narrow, by our tests, and can be under half the real one."]}, "run_times": {"this_property": ["r²SCAN+SOC single point with band energies (10 atoms, 108 k-points, with a search for the band edges over many further k-points): 4.8 min on 16 vCPUs (Intel Xeon)."]}}